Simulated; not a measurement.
{"fragment": "HCOOH", "formula": "CH2O2", "covered_by": "(MeCp)*, 3 in the cell, or 1.9 a nm²", "abbreviations": {"MeCp": "methylcyclopentadienyl, C6H7"}, "face": "Ir(111)", "about": "Part of a network of reactions for the thermal atomic layer deposition of Ir on itself. The slab was cut from the crystal at rev-vdW-DF2's lattice (a = 3.859 Å), and is 11.1 Å thick, with its lowest 67% of atoms held. In rev-vdW-DF2's tests of this slab with Cl, CO and an adatom, a finer k-mesh than the energies' moved an energy of adsorption by up to 0.02 eV (1.0%), a wider cell (where the site was the same) by 0.05 eV (2.3%), and more held layers by 0.06 eV (2.9%), where the percentages are of those energies' mean size.", "method": "Plane-wave PAW DFT in our DFT code. rev-vdW-DF2 made the structures and vibrations, from starts that learned potentials proposed, and r²SCAN+rVV10, optB88-vdW and RPBE are single points on those structures. optB88-vdW is close kin to rev-vdW-DF2, so their agreement shows little. RPBE has no dispersion, so it binds large fragments too weakly, to the slab and to each other. A star marks what is adsorbed. Energies are electronic, with no zero-point energy unless they say so. PET-MAD ran with D3 dispersion. The slab is Ir150, with its lowest 100 atoms held, in a cell of 1.61 nm² by 30 Å, with a dipole correction. Its k-mesh is 2×2 shifted for structures and 3×3 shifted for energies, which are extrapolated from a Gaussian smearing of 0.2 eV. Each energy had a search for lower electronic states. rev-vdW-DF2's also tested for a magnet, and the other methods have spin only where it found one. In a bond or a structure the slab's atoms are marked (s) and the layer's (l), and z is from the slab's highest atom under the layer alone. Atoms count as bonded within 1.22 times the sum of their covalent radii plus 0.1 Å, and hollows of different stacking aren't told apart. Wavenumbers are with the slab held still, so by the reduced mass the stretch of a bond to one of its atoms is too low, by up to about half where that atom is much the lighter. The layer is held still too, so the stretch of a heavy atom's bond to one of its light atoms can be several times too low. The layer's copies are spectators, and whatever the equation names is added to them. Every structure has that same count, which stay whole on the slab but are arranged anew, and its energy is taken against the layer alone, as its own search arranged it, which needn't be the lowest way. What is added can squeeze the spectators into the rest of a small cell, which can cost more than on a wide face at this coverage. Only a metal atom that is added, bare or in a complex, may bond to spectators, and not if one of its ligands is their like. Any other bond to one counts as another species, and so as another step. Whether such a layer would form, or last at a process's temperature, isn't tested here.", "the_layer_alone_in_rev-vdW-DF2": {"copies_by_their_bonds": {"C to 1 Ir (×5)": 3}}, "known_errors": ["Against 9 binding energies of H, O and small molecules on Ru, Rh and Ir, derived from measurements, the mean absolute error was 0.33 eV (29% of the mean size) in rev-vdW-DF2, 0.49 (43%) in r²SCAN+rVV10, 0.33 (29%) in optB88-vdW and 0.29 (25%) in RPBE. In rev-vdW-DF2, all of them were too strong. RPBE's error is mostly that of NH₃ and two alkanes, which it binds too weakly or not at all. In rev-vdW-DF2, 7 differences between them of over 0.2 eV (0.61 on average) were 25% off, and 100% had the right sign. So rev-vdW-DF2 missed our pass mark (0.2 eV and 25%, with differences under 50% off and 85% right in sign). Trends between faces are barely tested. No measured case had a halogen, a precursor or a large ligand, or was on Mo or a compound.", "That check is of clean faces. Among spectators only two values were checked, water's binding among O on Ru and CO's barrier to burning among O on Rh (with 0.44 of a layer, against the measured 0.5), and the mean absolute error was 0.18 eV (20% of the mean size) in rev-vdW-DF2, 0.33 (37%) in r²SCAN+rVV10, 0.18 (21%) in optB88-vdW and 0.27 (30%) in RPBE. These are too few for a pass.", "A lower arrangement may exist. A fragment that is no step's reactant has seldom had such a start.", "Of 161 random states and tops on covered faces, a search twice as long from another seed found one lower by over 0.1 eV for 29 (18%), by 1.12 eV at most, and only a higher one for 25. It found one for 1 of the 2 that had none.", "In 14 random cases with no spin in the narrower cells, VASP's r²SCAN+rVV10 gave the saddles' heights over their two ends within 0.008 eV of this program's on average (1.0% of their mean size), and 0.04 eV at worst."], "search": "The learned potential PET-MAD relaxed 73 starts, and then 32 changes to the lowest. Some were set aside, as it broke up (3 starts). Another learned potential relaxed the lowest again. DFT relaxed 4 of the proposed structures.", "reaction": "HCOOH(g) → HCOOH*", "its_energy_eV": {"covered": {"rev-vdW-DF2": -0.61, "r²SCAN+rVV10": -0.82, "optB88-vdW": -0.68, "RPBE": 0.29, "range": "1.11 eV, 185% of their mean size (0.21 eV without RPBE)", "signs": "differ, but only by RPBE's"}, "clean": {"rev-vdW-DF2": -0.74, "r²SCAN+rVV10": -0.96, "optB88-vdW": -0.75, "RPBE": -0.06}}, "rise_from_the_clean_face_eV": {"rev-vdW-DF2": 0.13, "r²SCAN+rVV10": 0.14, "optB88-vdW": 0.08, "RPBE": 0.35, "range": "0.27 eV, 154% of their mean size (0.06 eV without RPBE)", "signs": "agree"}, "in_rev-vdW-DF2": {"bonded": "O to 1 Ir", "bonded_on_the_clean_face": "O to 1 Ir", "bonds_to_the_slab_Å": {"O1–Ir(s)": [2.26]}, "own_bonds_Å": {"O1–C2": 1.24, "C2–H3": 1.1, "C2–O4": 1.3, "O4–H5": 1.03}, "bader_charge_e": -0.06, "bader_charges_e": {"O1": -1.12, "C2": 1.57, "H3": 0.07, "O4": -1.11, "H5": 0.53}, "work_function_eV": {"the_layer_alone": 4.01, "with_it": 3.76}, "wavenumbers_cm-1": "51 89 111 138 219 250 663 664 965 1160 1297 1359 1588 2592 2964", "to_the_nearest_spectators_Å": ["O1–H(l) 2.31", "O1–H(l) 3.32", "O4–H(l) 3.67"], "structure_Å": "O1 0.00 0.00 2.14; C2 -0.01 0.89 2.99; H3 0.11 0.62 4.06; O4 -0.15 2.18 2.82; H5 -0.22 2.39 1.81; Ir(s) -0.18 0.08 -0.12; H(l) -0.14 -2.29 2.42; H(l) 2.43 -2.25 2.39; H(l) -3.49 3.64 2.39"}, "notes": ["Some of the clean face's values are from a cell of another width."], "run_times": ["a search for a fragment's layers with the learned potential PET-MAD (241 atoms): 2,875 s on 16 vCPUs (AMD EPYC).", "anneals by molecular dynamics, and relaxations with a learned potential, and not DFT (189 atoms): 151 s on one shared H100.", "relaxations with a learned potential, and not DFT, 2 runs (189 to 194 atoms): 2 to 3 s each on one shared H100.", "rev-vdW-DF2 relaxation of a slab in our DFT code, 8 runs (189 to 194 atoms): 233 to 1,173 s each on 16 vCPUs (AMD EPYC, Intel Xeon).", "a run of our DFT code that needed more memory, 3 runs (189 to 194 atoms): 253 to 647 s each on 16 vCPUs (AMD EPYC, Intel Xeon).", "rev-vdW-DF2 single point on a slab in our DFT code, with a search for lower electronic states, 3 runs (189 to 194 atoms): 835 to 1,078 s each on 32 vCPUs (AMD EPYC).", "a search for a fragment's poses with the learned potential PET-MAD (155 atoms): 1,364 s on 16 vCPUs (AMD EPYC).", "a search for a fragment's poses among spectators with the learned potential PET-MAD (194 atoms): 1,018 s on 16 vCPUs (AMD EPYC).", "r²SCAN+rVV10 single point on a slab in our DFT code, with a search for lower electronic states, 2 runs (189 to 194 atoms): 682 to 914 s each on 16 vCPUs (AMD EPYC).", "optB88-vdW single point on a slab in our DFT code, with a search for lower electronic states, 2 runs (189 to 194 atoms): 251 to 304 s each on 16 vCPUs (AMD EPYC).", "RPBE single point on a slab in our DFT code, with a search for lower electronic states, 2 runs (189 to 194 atoms): 181 to 788 s each on 16 vCPUs (AMD EPYC, Intel Xeon).", "rev-vdW-DF2 single point on a slab in our DFT code, with a search for lower electronic states (189 atoms): 160 s on 16 vCPUs (AMD EPYC).", "rev-vdW-DF2 force constants of an adsorbate by finite differences in our DFT code (194 atoms): 2,439 s on 16 vCPUs (AMD EPYC)."]}